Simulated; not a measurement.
{"formula": "Sr2N2S", "space_group": "C2/c", "property": "electric field gradients and quadrupole couplings", "method": {"name": "r²SCAN", "program": "dft", "known_error": "In our tests on 74 crystals, none a known magnet or with a U, 83 quadrupole couplings lay typically 10% from the measured ones, but small ones can be far off, and in four salts with nearly degenerate d orbitals Fe's Mössbauer splittings were mostly 1.6 to 3 times too large."}, "notes": ["The gradients are for atoms at rest. Vzz is the tensor's principal value of largest size. A coupling is the size of eQVzz/h, for the isotope's tabulated quadrupole moment Q (Stone, IAEA, INDC(NDS)-0833, 2021).", "The remaining notes are on the crystal's structure and ground state.", "r²SCAN can choose the wrong magnetic order, or give one to a crystal that really has none."], "caution": "Some of these results are doubtful; see the notes after them.", "structure": {"cell": {"a": 14.06, "b": 4.204, "c": 7.16, "beta": 103.03}, "sites": [["Sr", "8f", 0.1293, 0.2182, 0.1393], ["N", "8f", 0.2268, 0.3558, 0.5317], ["S", "4e", 0, 0.7298, 0.25]], "relaxed_in": "r²SCAN", "starting_structure": "a calculated one from the Alexandria database"}, "values": {"sites": {"Sr": {"Vzz_1e21_V_per_m2": -6.4, "asymmetry": 0.63, "isotope": "87Sr", "quadrupole_coupling_size_MHz": 47.2, "highest_NQR_line_MHz": 7.61}, "N": {"Vzz_1e21_V_per_m2": 0.46, "asymmetry": 0.64, "isotope": "14N", "quadrupole_coupling_size_MHz": 0.228, "highest_NQR_line_MHz": 0.208}, "S": {"Vzz_1e21_V_per_m2": -0.69, "asymmetry": 0.88, "isotope": "33S", "quadrupole_coupling_size_MHz": 1.16, "highest_NQR_line_MHz": 0.649}}}, "ground_state": {"method": "r²SCAN", "program": "dft", "energy_above_hull_meV_per_atom": 40, "magnetic_order": "antiferromagnetic"}, "notes_on_the_results": {"notes": ["By Löwdin's projections, N's p orbital along the axis of Vzz holds 1.29 electrons, and the two across it 1.26 each on average. These counts move charge from anions to cations, so they compare only between sites with like neighbours, and to about 0.03 electron. In our tests an imbalance of under 0.2 electron followed the gradient poorly.", "The gradients are those of the magnetic state, whose order, uneven filling of the orbitals or slight distortion can give a site a gradient or an asymmetry that the structure's symmetry forbids. Where it makes a site's atoms differ, the largest is given. Vzz runs from ±0.38 to 0.46 at N and from −6.40 to −5.98 at Sr. An NQR line leaves out the hyperfine field of that order, which would split it.", "Where the asymmetry is near 1, Vzz's sign and axis say little.", "The remaining notes are on the crystal's structure and ground state.", "In its magnetic order, a distortion shifts atoms by up to 0.02 Å, which is averaged out in the structure that is given.", "Where a spin is spread over several atoms, as here, the gap in r²SCAN was typically about half of HSE06's in our tests."]}, "run_times": {"this_property": ["r²SCAN single point with electric field gradients (20 atoms, 144 k-points, spin-polarised): 51 s on 16 vCPUs (AMD EPYC).", "r²SCAN single point (20 atoms, 144 k-points, spin-polarised): 80 s on 16 vCPUs (AMD EPYC).", "Together these used 35 vCPU-minutes."]}}